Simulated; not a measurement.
{"formula": "NaV2O5", "space_group": "Pmmn", "property": "magnetic ground state among collinear orders", "method": {"name": "r²SCAN+U (U = 1 eV on V)", "program": "dft", "known_error": "On oxides and halides with a U in our tests, it told rightly whether a magnet has a net moment or is an antiferromagnet in 158 of 184, missed measured ordered moments by 0.3 μB on average, and gave an order to 10 of 11 that really have none. Its competing phases and elements may have used one too. Put on one zero, their energies agreed within 0.13 meV per atom in nine of ten, but about one magnetic run in fifty ended in another state."}, "notes": ["The moments are spins alone, and a site's is that within a sphere whose radius is about 0.4 of its atom's shortest bond.", "A label such as O1 counts that element's sites, in the structure's order.", "A U can give moments to a compound with one d electron that really has none, as it does the metal SrVO₃, and VO₂, whose ions really pair."], "caution": "Some of these results are doubtful; see the notes after them.", "values": {"magnetic_order": "antiferromagnetic", "kind_of_order_is_decided_in_this_method": true, "net_moment_μB_per_formula_unit": 0.0, "site_moments_μB": {"V": [0.39, -0.39], "O1": [0.1, -0.1], "O3": [0.06, -0.06]}, "list_of_orders": [{"order": "the ground state's order (spins opposed in half of the V–V pairs at 3.05 Å, none at 3.40 Å, all at 3.59 Å, half at 4.74 Å and all at 4.82 Å)", "energy_meV_per_magnetic_atom": -7.4}, {"order": "spins opposed in half of the V–V pairs at 3.05 Å, none at 3.40 Å, all at 3.59 Å, half at 4.74 Å and none at 4.82 Å", "energy_meV_per_magnetic_atom": -7.3}, {"order": "parallel spins", "energy_meV_per_magnetic_atom": 0}, {"order": "spins opposed in none of the V–V pairs at 3.05 Å, none at 3.40 Å, none at 3.59 Å, all at 4.74 Å and all at 4.82 Å", "energy_meV_per_magnetic_atom": 0.1}, {"order": "spins opposed in none of the V–V pairs at 3.05 Å, all at 3.40 Å, none at 3.59 Å, none at 4.74 Å and none at 4.82 Å", "energy_meV_per_magnetic_atom": 114}]}, "structure": {"origin_choice": 2, "cell": {"a": 3.591, "b": 11.263, "c": 4.814}, "sites": [["Na", "2a", 0.25, 0.25, 0.1385], ["V", "4e", 0.25, 0.5989, 0.3915], ["O", "2b", 0.25, 0.75, 0.519], ["O", "4e", 0.25, 0.0721, 0.4863], ["O", "4e", 0.25, 0.6162, 0.0596]], "relaxed_in": "r²SCAN+U (U = 1 eV on V)", "starting_structure": "a measured one from the Crystallography Open Database"}, "ground_state": {"method": "r²SCAN+U", "program": "dft", "energy_above_hull_meV_per_atom": 0}, "notes_on_the_results": {"notes": ["By their coarse meshes of k-points, the list's energies can be several meV off.", "Spins are opposed in half of the V–V pairs at 3.05 Å and in none at 3.40 Å. The pairs that O bridges at over 140° are V–O–V at 3.40 Å (140°), all parallel.", "This is the lowest state found from 14 collinear starts. The list's distances and energies, per V, are from rougher runs with fewer k-points, on the structure relaxed from parallel spins. With the two compared states relaxed and with the full k-points, this state lies 7.9 meV per V below parallel spins. The list leaves out further states, from +6.2 up. In the list, the state at +114 is a metal."]}}